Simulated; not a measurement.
{"formula": "Ni4CuZn7", "space_group": "P-1", "property": "orbital make-up of the electronic states", "method": {"name": "r²SCAN, with Löwdin's projections of the states", "program": "our DFT code", "known_error": "In our tests on 61 crystals, our DFT code and VASP agreed within 0.05 eV on a centre and 1 point on a share nine times in ten, but another choice of orbitals often changes a share by 10 to 60% of itself, and typically moves a centre by 0.1 eV, or by 0.3 for an early metal's d and 0.7 for a metal's p."}, "notes": ["Our DFT code projects the states on free atoms' orbitals, made orthogonal by Löwdin's method, and our own script averages over energy, so counts and shares are approximate.", "A shell's centre is the mean energy of the middle 80% of its filled states, over all its element's atoms, and its marks are the means around their 10% and 90% points. Its count includes its share of the bonds, so a formally empty shell has one too.", "In our tests against measurement (in arXiv:1505.05245 and arXiv:2007.11150), r²SCAN put the d states of Zn and Cd 1.6 to 3.2 eV too high.", "Energies are from the Fermi level, and states are counted down to −12 eV, or −17 for Zn 3d. A shell may have gaps between its marks, so its centre is a mean and needn't be a level. Weight in a distant band can pull a mark far out, and the centre too.", "Densities of states are of both spins, and are converged to about 5%, except beside narrow peaks and in dips. Those at the Fermi level are averaged over about 0.1 eV, so beside a steep edge they take in its tail."], "caution": "Some of these results are doubtful; see the notes after them.", "structure": {"cell": {"a": 4.58, "b": 5.052, "c": 6.781, "alpha": 75.69, "beta": 73.04, "gamma": 88.24}, "sites": [["Ni", "2i", 0.1684, 0.4228, 0.328], ["Ni", "2i", 0.3267, 0.8339, 0.6694], ["Cu", "1a", 0, 0, 0], ["Zn", "1c", 0, 0.5, 0], ["Zn", "2i", 0.1661, 0.9176, 0.3428], ["Zn", "2i", 0.3306, 0.3351, 0.6568], ["Zn", "2i", 0.4984, 0.7502, 0.9916]], "relaxed_in": "r²SCAN", "starting_structure": "a calculated one from the Alexandria database"}, "values": {"filled_shells": {"Ni 3d": {"electrons_per_atom": 9.1, "centre_eV": -1.6, "lower_mark_eV": -3.0, "upper_mark_eV": -0.6}, "Cu 3d": {"electrons_per_atom": 9.8, "centre_eV": -3.47, "lower_mark_eV": -4.6, "upper_mark_eV": -2.4}, "Zn 3d": {"electrons_per_atom": 10.0, "centre_eV": -7.65, "lower_mark_eV": -8.3, "upper_mark_eV": -7.0}}, "states_at_the_fermi_level_per_eV_per_atom": 0.41, "mean_states_per_eV_per_atom_in_ranges_from_the_fermi_level": {"−1.5 to 0 eV": 1.09, "−0.3 to 0 eV": 0.49, "0 to 0.3 eV": 0.36, "0 to 1.5 eV": 0.29}, "shares_at_the_fermi_level_percent": {"Ni 3d": 51, "Zn 3d": 1, "Cu 3d": 1, "the rest": 47}, "states_at_the_fermi_level_per_eV_per_atom_of_its_element": {"Ni 3d": 0.62, "Cu 3d": 0.053, "Zn 3d": 0.01}}, "ground_state": {"method": "r²SCAN", "program": "our DFT code", "energy_above_hull_meV_per_atom": 66, "magnetic_order": "none"}, "notes_on_the_results": {"notes": ["Within 1.5 eV of the Fermi level the density of states, per eV and atom and averaged over about 0.1 eV, is highest (1.89) at −0.95 eV. It stays above half of that from −2.53 to −0.53 eV, which reaches beyond those 1.5 eV. Within 1.5 eV of the Fermi level it is lowest (0.23) at the upper end of that range.", "The rest of the states lies in shells that aren't named, such as most elements' outer s, or in no orbital, as between the atoms. At the Fermi level it is so large that the named shells are a poor description. Most metals' empty p shells aren't projected on, so their neighbours' counts and shares take in part of that weight."]}, "run_times": {"this_property": ["Our DFT code, r²SCAN single point with density of states (12 atoms, 336 k-points, 2,310-point k-mesh for the density of states): 57 s on 16 vCPUs (AMD EPYC)."]}}